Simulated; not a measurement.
{"material": "amorphous Ta₄₂Hf₃₀Sr₁₅Zr₁₃ oxide", "family": "amorphous high-κ oxides", "design": {"base": "Ta", "second": "Sr", "second_percent": 15, "third": "Zr", "third_percent": 13, "fourth": "Hf", "fourth_percent": 30, "nitrogen": 0}, "nominal_atomic_percent": {"Hf": 9.8, "O": 67.32, "Sr": 4.9, "Ta": 13.73, "Zr": 4.25}, "method": "One cell of this glass, which learned potentials quenched from the melt and DFT then relaxed. One cell's values scatter about the glass's. Springs kept the hot anions from pairing. So fast a quench leaves more disorder than a real glass has, and the composition may really crystallise or unmix. VASP then calculated the cells in r²SCAN+rVV10 at one k-point, without spin. A learned potential proposes how the ions follow a strain or a field, and directions in which it slides are pinned. That can leave one cell's modulus a fifth too high. The moduli are Voigt's averages, an upper bound. Neighbours are counted within 1.32 times the cation's usual distance to its three nearest anions, and their means are over the cations. The mean bond length averages each kind of bond's median. The formation energy is from the elements' crystals and molecules, with no correction. The electrons' responses are plain r²SCAN's. The spectrum is of independent electrons on a finer mesh, with the empty bands raised by HSE06's shift. Tauc's line is fitted where α is 30,000 to 200,000 per cm, and no gap is given where it ends well below the cells' lowest transitions. The index is at 633 nm, from ε∞ in a finite field, with that spectrum's dispersion.", "check_against_measurements": {"summary": "Against measurements on dense films and bulk glasses of oxides and oxynitrides, this method's mean error, and its root-mean-square error in a change, were: density 1% low and 5% (45 cases); Young's modulus 18% low and 21% (29 cases); index 1% high and 3% (34 cases); dielectric constant κ 3% low and 37% (76 cases); Tauc gap 13% low and 23% (31 cases, and 1 with no value). Over amorphous materials of all sorts, they were 1% high and 2% for 50 bond lengths, and 1% high and 13% for 53 coordination numbers. No formation energy or thermal conductivity was compared.", "properties": {"density": {"bar": "met", "least_change_taken_as_resolved": "12%"}, "Young's modulus": {"bar": "missed, with an error in a change of 21% (23% among films), against a bar of 11% and 64% for predicting no change", "least_change_taken_as_resolved": "26%"}, "refractive index": {"bar": "missed, with an error in a change of 4.1% among films, against a bar of 3.5% and 19% for predicting no change", "least_change_taken_as_resolved": "7%"}, "dielectric constant κ": {"bar": "missed, with an error in a change of 37% (45% among films), against a bar of 15% and 90% for predicting no change", "least_change_taken_as_resolved": "57%"}, "Tauc gap": {"bar": "missed, with an error in a change of 23%, against a bar of 9% and 39% for predicting no change", "least_change_taken_as_resolved": "26%"}, "mean bond length": {"bar": "missed, with an error in a change of 2.7% among films, against a bar of 2% and 22% for predicting no change", "least_change_taken_as_resolved": "4%"}, "mean coordination number": {"bar": "missed, with an error in a change of 13% (15% among films), against a bar of 10% and 69% for predicting no change", "least_change_taken_as_resolved": "17%"}}}, "atoms_in_the_cell": {"Hf": 10, "O": 68, "Sr": 5, "Ta": 14, "Zr": 4}, "density_g_per_cm3": 7.447, "youngs_modulus_gpa": 101.0, "mean_coordination": 6.212, "mean_bond_length_angstrom": 2.157, "formation_energy_ev_per_atom": -3.384, "static_dielectric_constant": 16.956, "refractive_index": 2.038, "tauc_gap_ev": 4.827, "bulk_modulus_gpa": 82.093, "shear_modulus_gpa": 38.998, "electronic_dielectric_constant": 4.013, "hse06_gap_between_levels_at_gamma_ev": 4.621, "failures": [], "structure_from_the_learned_potential": {"cubic_cell_side_angstrom": 11.197, "positions_angstrom": {"Hf": [[2.066, 6.509, 7.232], [7.823, 0.313, 7.68], [10.602, 4.721, 5.236], [3.332, 10.298, 0.26], [0.719, 7.633, 10.165], [7.684, 1.147, 10.837], [0.042, 10.53, 0.15], [10.039, 5.668, 8.312], [1.22, 10.283, 8.278], [5.253, 1.162, 5.628]], "O": [[1.767, 10.727, 10.203], [6.192, 4.178, 8.049], [6.46, 1.536, 4.001], [10.917, 3.993, 1.623], [3.588, 4.172, 3.466], [8.152, 9.532, 7.575], [8.445, 11.06, 4.065], [1.151, 3.273, 9.975], [0.602, 10.825, 6.438], [1.674, 10.269, 1.507], [5.405, 6.624, 0.021], [10.944, 3.235, 7.526], [0.117, 6.122, 6.53], [8.799, 1.372, 9.084], [1.195, 6.843, 2.653], [0.089, 8.481, 0.803], [6.225, 2.601, 10.736], [5.368, 2.457, 1.858], [9.082, 2.482, 0.3], [3.926, 3.498, 9.498], [7.234, 1.879, 6.386], [3.078, 7.508, 5.885], [5.876, 11.022, 7.052], [1.665, 2.014, 5.684], [3.575, 1.024, 1.213], [5.115, 7.569, 3.678], [9.403, 0.705, 6.284], [1.051, 5.938, 0.274], [4.876, 10.579, 4.524], [1.219, 4.355, 4.589], [4.626, 9.611, 9.893], [10.861, 9.095, 3.588], [10.872, 9.525, 9.582], [8.166, 7.988, 5.359], [3.41, 4.046, 0.643], [6.574, 6.024, 5.965], [9.207, 6.259, 1.156], [10.403, 0.079, 2.055], [3.187, 10.482, 7.769], [10.186, 2.649, 5.07], [3.869, 1.694, 4.14], [2.935, 8.157, 11.045], [9.006, 2.103, 2.857], [8.978, 10.704, 0.118], [6.962, 0.313, 1.513], [2.64, 8.996, 3.738], [7.618, 3.71, 4.554], [10.109, 7.003, 9.813], [4.661, 9.918, 1.707], [9.407, 4.288, 9.55], [2.989, 4.637, 7.058], [5.263, 3.447, 5.739], [1.496, 8.237, 8.264], [4.289, 1.726, 7.443], [5.508, 8.559, 6.291], [8.971, 4.676, 6.637], [1.078, 2.132, 2.776], [0.942, 5.818, 8.923], [6.2, 5.053, 2.412], [0.076, 1.398, 0.086], [3.475, 6.326, 8.988], [6.107, 7.786, 8.792], [6.659, 0.065, 9.409], [0.244, 0.989, 8.45], [10.068, 5.702, 3.628], [4.096, 0.94, 10.075], [8.158, 8.862, 2.075], [8.393, 6.815, 7.986]], "Sr": [[8.374, 8.585, 10.03], [3.831, 6.255, 2.025], [7.518, 4.744, 0.072], [9.928, 9.507, 5.641], [7.641, 6.817, 3.323]], "Ta": [[7.134, 4.347, 6.344], [10.571, 2.096, 1.732], [1.13, 8.75, 2.641], [8.45, 1.734, 4.678], [4.256, 8.641, 4.835], [4.389, 2.493, 0.16], [8.539, 10.59, 2.156], [2.248, 2.88, 4.033], [4.588, 7.57, 9.899], [7.183, 7.865, 6.907], [4.708, 11.087, 8.629], [4.393, 3.61, 7.676], [10.863, 5.848, 1.799], [0.054, 1.563, 6.59]], "Zr": [[2.242, 4.755, 10.209], [5.038, 0.402, 2.619], [10.51, 2.583, 9.585], [5.576, 3.6, 3.494]]}}, "structure_relaxed_by_dft": {"cubic_cell_side_angstrom": 11.146, "positions_angstrom": {"Hf": [[2.03, 6.454, 7.165], [7.809, 0.296, 7.659], [10.526, 4.737, 5.165], [3.328, 10.273, 0.257], [0.737, 7.609, 10.099], [7.653, 1.129, 10.815], [0.047, 10.498, 0.122], [10.007, 5.61, 8.27], [1.245, 10.24, 8.215], [5.22, 1.167, 5.623]], "O": [[1.78, 10.687, 10.131], [6.154, 4.173, 8.052], [6.439, 1.526, 4.01], [10.843, 4.015, 1.621], [3.599, 4.192, 3.484], [8.133, 9.466, 7.553], [8.397, 10.982, 4.065], [1.171, 3.237, 9.931], [0.632, 10.799, 6.371], [1.672, 10.207, 1.478], [5.385, 6.574, 0.017], [10.9, 3.242, 7.519], [0.083, 6.123, 6.479], [8.765, 1.352, 9.066], [1.195, 6.848, 2.649], [0.066, 8.437, 0.791], [6.194, 2.575, 10.695], [5.349, 2.433, 1.868], [9.044, 2.462, 0.317], [3.904, 3.459, 9.477], [7.213, 1.897, 6.397], [3.05, 7.453, 5.837], [5.886, 10.96, 7.015], [1.692, 2.063, 5.685], [3.533, 1.019, 1.231], [5.05, 7.552, 3.633], [9.368, 0.688, 6.26], [1.046, 5.912, 0.269], [4.852, 10.54, 4.511], [1.198, 4.386, 4.539], [4.595, 9.542, 9.849], [10.671, 9.052, 3.509], [10.838, 9.485, 9.509], [8.153, 7.927, 5.334], [3.391, 4.04, 0.668], [6.516, 5.988, 5.952], [9.127, 6.261, 1.095], [10.392, 0.089, 2.043], [3.21, 10.39, 7.682], [10.15, 2.649, 5.065], [3.857, 1.696, 4.126], [2.897, 8.086, 10.957], [8.975, 2.091, 2.865], [8.961, 10.651, 0.115], [6.976, 0.32, 1.544], [2.549, 9.044, 3.793], [7.585, 3.69, 4.548], [10.076, 6.971, 9.743], [4.677, 9.867, 1.676], [9.344, 4.253, 9.517], [2.922, 4.577, 7.025], [5.23, 3.43, 5.742], [1.5, 8.194, 8.193], [4.292, 1.701, 7.451], [5.482, 8.52, 6.251], [8.951, 4.646, 6.601], [1.086, 2.145, 2.764], [0.943, 5.781, 8.871], [6.185, 5.027, 2.376], [0.096, 1.398, 0.08], [3.471, 6.26, 8.905], [6.066, 7.753, 8.728], [6.634, 0.033, 9.387], [0.255, 0.979, 8.407], [9.99, 5.747, 3.582], [4.088, 0.908, 10.048], [8.085, 8.797, 1.993], [8.324, 6.725, 7.966]], "Sr": [[8.33, 8.496, 10.062], [3.783, 6.225, 2.006], [7.456, 4.735, 0.037], [9.93, 9.406, 5.654], [7.582, 6.818, 3.276]], "Ta": [[7.108, 4.316, 6.353], [10.529, 2.108, 1.728], [1.075, 8.747, 2.651], [8.411, 1.712, 4.673], [4.215, 8.619, 4.817], [4.357, 2.478, 0.166], [8.547, 10.508, 2.165], [2.249, 2.902, 4.023], [4.554, 7.513, 9.842], [7.154, 7.807, 6.881], [4.709, 11.019, 8.585], [4.363, 3.596, 7.648], [10.792, 5.88, 1.751], [0.065, 1.578, 6.552]], "Zr": [[2.244, 4.727, 10.148], [5.027, 0.402, 2.62], [10.465, 2.556, 9.549], [5.573, 3.594, 3.486]]}}, "run_times": ["melt and quench on the learned potential PET-MAD-S 1.6 (with VASP's single points, to correct its pressure), 6 runs (101 to 104 atoms): 3,739 to 4,314 s each on 4 vCPUs (Intel Xeon).", "r²SCAN+rVV10 relaxation in VASP, 6 runs (101 to 104 atoms): 425 to 2,055 s each on 16 vCPUs (AMD EPYC, Intel Xeon).", "r²SCAN response to a field in VASP, 4 runs (101 to 104 atoms): 1,502 to 2,838 s each on 16 vCPUs (AMD EPYC, Intel Xeon).", "r²SCAN+rVV10 force constants in VASP, 4 runs (101 to 104 atoms): 664 to 1,543 s each on 16 vCPUs (AMD EPYC).", "r²SCAN+rVV10 elastic constants in VASP, 6 runs (101 to 104 atoms): 869 to 2,617 s each on 16 vCPUs (AMD EPYC, Intel Xeon).", "HSE06 levels in VASP, 4 runs (101 to 104 atoms): 237 to 562 s each on 16 vCPUs (AMD EPYC, Intel Xeon).", "r²SCAN optical spectrum in VASP, 4 runs (101 to 104 atoms): 622 to 1,370 s each on 16 vCPUs (AMD EPYC, Intel Xeon)."]}